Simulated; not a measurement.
{"formula": "TiCoSb", "space_group": "F-43m", "property": "large polarons", "method": {"name": "r²SCAN, by Fröhlich's model and Feynman's solution of it, from the band masses, the Born charges and the vibrations at Γ", "program": "dft", "known_error": "In our tests on six simple semiconductors and halides, the electrons' coupling lay within 20% of the value that follows from measurements in five (listed by Devreese, arXiv:cond-mat/0004497) and was half of it in CuCl (whose measured phonon we took from memory), and holes, edges of d or f bands and compounds of Pb, Bi or Po weren't tested."}, "notes": ["Spin–orbit coupling is left out. Where the edge is made of the p, d or f levels of Sb, it can change a mass severalfold, and the other values change with the mass.", "Masses are in electron masses, at the polar phonons' energy from each band edge, and α is the Fröhlich coupling. The model leaves out short-range forces, which can trap a carrier whatever its α.", "The remaining notes are on the crystal's structure and ground state.", "The gap in r²SCAN is typically 20 to 30% too narrow, by our tests."], "caution": "Some of these results are doubtful; see the notes after them.", "values": {"electron_frohlich_coupling": 0.529, "electron_polaron_binding_meV": 22, "electron_polaron_mass_m_e": 2.2, "hole_frohlich_coupling": 0.417, "hole_polaron_binding_meV": 17, "hole_polaron_mass_m_e": 1.2, "mean_longitudinal_polar_phonon_meV": 41}, "structure": {"cell": {"a": 5.853}, "sites": [["Ti", "4a", 0, 0, 0], ["Co", "4c", 0.25, 0.25, 0.25], ["Sb", "4b", 0.5, 0.5, 0.5]], "relaxed_in": "r²SCAN", "starting_structure": "a calculated one from the Materials Project"}, "ground_state": {"method": "r²SCAN", "program": "dft", "energy_above_hull_meV_per_atom": 0, "magnetic_order": "none"}, "notes_on_the_results": {"notes": ["ε∞ is 18.44 and ε₀ is 29.4, and 1/ε∞ − 1/ε₀, as a mean over directions, is 0.0202. The longitudinal polar modes that screen most lie at about 41 meV.", "Electrons, at X: the conductivity mass is 2.0, and α uses ⟨√m⟩² = 2.0. Summed over the polar modes, α is 0.53, and with a mean phonon of 41 meV the length √(ħ/2mω) is 6.8 Å. The polaron is bound by 21.7 meV, and its mass is 2.2.", "Holes, at Γ: the conductivity mass is 1.1, and α uses ⟨√m⟩² = 1.3, over 3 bands. Summed over the polar modes, α is 0.42, and with a mean phonon of 41 meV the length √(ħ/2mω) is 8.6 Å. The polaron is bound by 17.1 meV, and its mass is 1.2. With the band's anisotropy, the coupling is taken to add to the polaron's mass as α = 0.48 would in a round band. By direction and band, the masses run from about 0.31 to 6.4 or more, so one mass stands for them only roughly. Another valley, 0.08 eV further from the gap, is left out.", "With so narrow a calculated gap, ε∞ and a light band's mass can be far off, and the polarons' values with them."]}, "run_times": {"this_property": ["r²SCAN DFPT Γ-point phonons, permittivity and Born charges with their ground state (3 atoms, 7×7×7 k-mesh, 8×8×8 k-mesh for the field's response in a reduced basis): 70 s on 4 vCPUs (AMD EPYC).", "r²SCAN single point with band energies, 5 runs (3 atoms, 6×6×6 k-mesh): from 2 s (bands at 3 k-points) to 3 s (bands at 49 k-points) on 4 vCPUs (AMD EPYC), summing to 12 s.", "Together these used 5.5 vCPU-minutes."]}}